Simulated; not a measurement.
{"material": "amorphous Hf₇₇Al₂₃ oxide", "family": "amorphous high-κ oxides", "design": {"base": "Hf", "second": "Al", "second_percent": 23, "third": null, "third_percent": 0, "fourth": null, "fourth_percent": 0, "nitrogen": 0}, "nominal_atomic_percent": {"Al": 7.97, "Hf": 26.69, "O": 65.34}, "method": "One cell of this glass, which learned potentials quenched from the melt and DFT then relaxed. One cell's values scatter about the glass's. Springs kept the hot anions from pairing. So fast a quench leaves more disorder than a real glass has, and the composition may really crystallise or unmix. VASP then calculated the cells in r²SCAN+rVV10 at one k-point, without spin. A cell counts as relaxed if no force is over 0.15 eV/Å. A learned potential proposes how the ions follow a strain or a field, and directions in which it slides are pinned. That can leave one cell's modulus a fifth too high. The moduli are Voigt's averages, an upper bound. Neighbours are counted within 1.32 times the cation's usual distance to its three nearest anions, and their means are over the cations. The mean bond length averages each kind of bond's median. The formation energy is from the elements' crystals and molecules, whose runs had their own cutoff and k-meshes, with no correction. The electrons' responses are plain r²SCAN's. The spectrum is of independent electrons on a finer mesh, with the empty bands raised by HSE06's shift. Tauc's line is fitted where α is 30,000 to 200,000 per cm, and no gap is given where it ends well below the cells' lowest transitions. The index is at 633 nm, from ε∞ in a finite field, with that spectrum's dispersion.", "check_against_measurements": {"summary": "Against measurements on dense films and bulk glasses of oxides and oxynitrides, this method's mean error, and its root-mean-square error in a change, were: density 1% low and 5% (45 cases); Young's modulus 18% low and 21% (29 cases); index 1% high and 3% (34 cases); dielectric constant κ 3% low and 37% (76 cases); Tauc gap 13% low and 23% (31 cases, and 1 with no value). Over amorphous materials of all sorts, they were 1% high and 2% for 50 bond lengths, and 1% high and 13% for 53 coordination numbers. No formation energy or thermal conductivity was compared.", "properties": {"density": {"bar": "met", "least_change_taken_as_resolved": "12%"}, "Young's modulus": {"bar": "missed, with an error in a change of 21% (23% among films), against a bar of 11% and 64% for predicting no change", "least_change_taken_as_resolved": "26%"}, "refractive index": {"bar": "missed, with an error in a change of 4.1% among films, against a bar of 3.5% and 19% for predicting no change", "least_change_taken_as_resolved": "7%"}, "dielectric constant κ": {"bar": "missed, with an error in a change of 37% (45% among films), against a bar of 15% and 90% for predicting no change", "least_change_taken_as_resolved": "57%"}, "Tauc gap": {"bar": "missed, with an error in a change of 23%, against a bar of 9% and 39% for predicting no change", "least_change_taken_as_resolved": "26%"}, "mean bond length": {"bar": "missed, with an error in a change of 2.7% among films, against a bar of 2% and 22% for predicting no change", "least_change_taken_as_resolved": "4%"}, "mean coordination number": {"bar": "missed, with an error in a change of 13% (15% among films), against a bar of 10% and 69% for predicting no change", "least_change_taken_as_resolved": "17%"}}}, "atoms_in_the_cell": {"Al": 8, "Hf": 27, "O": 66}, "density_g_per_cm3": 7.994, "youngs_modulus_gpa": 138.029, "mean_coordination": 5.943, "mean_bond_length_angstrom": 2.044, "formation_energy_ev_per_atom": -3.608, "static_dielectric_constant": 14.641, "refractive_index": 1.975, "tauc_gap_ev": 5.703, "bulk_modulus_gpa": 106.651, "shear_modulus_gpa": 53.737, "electronic_dielectric_constant": 3.799, "hse06_gap_between_levels_at_gamma_ev": 5.582, "failures": [], "structure_from_the_learned_potential": {"cubic_cell_side_angstrom": 10.832, "positions_angstrom": {"Al": [[4.789, 6.118, 0.668], [6.267, 3.627, 10.583], [8.025, 0.346, 7.308], [7.769, 4.214, 7.475], [3.818, 6.977, 8.049], [9.638, 6.729, 2.062], [5.935, 7.788, 9.592], [4.931, 3.547, 6.067]], "Hf": [[8.736, 2.261, 9.61], [7.524, 7.593, 7.15], [3.022, 0.846, 2.23], [2.327, 7.213, 2.161], [8.53, 3.916, 2.373], [1.073, 4.689, 8.535], [10.746, 1.629, 1.141], [10.309, 9.469, 6.33], [10.165, 2.607, 6.776], [5.466, 3.688, 3.131], [7.989, 8.555, 4.197], [5.163, 6.848, 4.139], [0.969, 3.075, 3.579], [5.47, 0.295, 5.018], [2.559, 5.538, 5.715], [2.886, 3.685, 0.572], [8.527, 9.603, 10.644], [2.3, 1.393, 5.955], [0.641, 8.138, 9.504], [10.294, 5.78, 5.289], [2.712, 8.747, 5.165], [5.535, 0.546, 8.941], [5.496, 9.466, 2.251], [8.457, 6.239, 10.025], [1.797, 1.194, 9.357], [3.355, 8.982, 10.419], [0.003, 9.464, 2.649]], "O": [[0.112, 6.184, 9.351], [3.722, 1.088, 8.704], [2.46, 8.048, 8.597], [8.975, 8.303, 2.465], [6.913, 9.747, 0.843], [3.745, 7.263, 6.227], [3.952, 10.367, 0.946], [9.41, 5.595, 3.469], [8.097, 0.185, 9.15], [9.032, 5.456, 0.991], [6.525, 7.804, 2.931], [4.605, 8.865, 4.229], [6.686, 3.544, 1.462], [8.293, 5.929, 7.969], [8.191, 2.325, 7.557], [9.293, 7.508, 5.74], [0.385, 7.321, 2.509], [6.561, 6.539, 10.781], [9.857, 9.717, 4.317], [5.155, 5.574, 2.44], [8.961, 2.566, 0.726], [7.255, 3.921, 3.854], [4.729, 4.441, 10.671], [9.646, 7.856, 10.807], [0.462, 2.068, 5.219], [2.855, 5.627, 1.067], [6.43, 1.99, 9.961], [1.119, 1.784, 7.577], [2.133, 1.537, 0.507], [0.939, 0.55, 2.554], [7.676, 8.186, 9.238], [9.671, 0.553, 6.697], [6.087, 4.096, 7.179], [1.067, 3.449, 1.587], [9.925, 2.601, 2.996], [6.233, 0.496, 7.053], [2.079, 3.382, 9.618], [5.66, 7.282, 7.903], [2.843, 5.494, 7.795], [1.125, 7.144, 5.698], [1.334, 10.078, 5.976], [4.001, 2.687, 1.929], [1.719, 10.101, 9.723], [5.404, 2.287, 4.874], [3.064, 6.781, 3.971], [10.233, 8.975, 8.26], [10.589, 1.358, 9.966], [2.032, 9.148, 3.247], [6.759, 7.199, 5.354], [4.792, 0.374, 3.109], [5.208, 9.469, 9.492], [6.958, 10.22, 3.965], [3.228, 3.146, 6.355], [8.017, 9.492, 6.541], [7.708, 4.175, 9.614], [2.616, 1.928, 3.978], [4.266, 7.085, 9.937], [9.885, 10.484, 1.084], [1.686, 8.21, 0.482], [0.707, 4.588, 6.585], [1.176, 4.906, 4.216], [4.555, 4.863, 4.875], [9.075, 4.283, 6.105], [10.154, 3.531, 8.649], [4.252, 7.901, 1.432], [3.686, 10.688, 5.793]]}}, "structure_relaxed_by_dft": {"cubic_cell_side_angstrom": 10.816, "positions_angstrom": {"Al": [[4.777, 6.106, 0.675], [6.256, 3.633, 10.57], [8.01, 0.353, 7.302], [7.762, 4.204, 7.438], [3.817, 6.966, 8.046], [9.629, 6.747, 2.016], [5.932, 7.767, 9.589], [4.916, 3.531, 6.065]], "Hf": [[8.716, 2.267, 9.595], [7.517, 7.582, 7.145], [3.018, 0.834, 2.231], [2.331, 7.198, 2.166], [8.512, 3.924, 2.365], [1.069, 4.663, 8.504], [10.716, 1.622, 1.139], [10.293, 9.448, 6.332], [10.145, 2.595, 6.748], [5.454, 3.671, 3.132], [7.984, 8.532, 4.191], [5.166, 6.834, 4.135], [0.965, 3.073, 3.568], [5.475, 0.278, 5.009], [2.56, 5.536, 5.707], [2.886, 3.667, 0.566], [8.527, 9.578, 10.621], [2.294, 1.383, 5.936], [0.646, 8.123, 9.506], [10.286, 5.783, 5.264], [2.72, 8.747, 5.163], [5.537, 0.536, 8.937], [5.497, 9.455, 2.25], [8.456, 6.215, 9.997], [1.777, 1.191, 9.341], [3.354, 8.975, 10.397], [0.009, 9.46, 2.656]], "O": [[0.12, 6.172, 9.31], [3.703, 1.03, 8.688], [2.467, 8.051, 8.584], [8.967, 8.316, 2.452], [6.917, 9.725, 0.839], [3.739, 7.262, 6.229], [3.954, 10.351, 0.95], [9.381, 5.625, 3.449], [8.063, 0.183, 9.139], [9.031, 5.442, 0.976], [6.524, 7.777, 2.917], [4.62, 8.854, 4.225], [6.669, 3.545, 1.463], [8.29, 5.91, 7.946], [8.167, 2.32, 7.534], [9.28, 7.507, 5.75], [0.387, 7.325, 2.517], [6.552, 6.517, 10.769], [9.842, 9.695, 4.329], [5.124, 5.561, 2.439], [8.938, 2.572, 0.722], [7.241, 3.937, 3.858], [4.715, 4.436, 10.653], [9.646, 7.821, 0.009], [0.459, 2.06, 5.199], [2.83, 5.606, 1.075], [6.399, 1.998, 9.95], [1.119, 1.811, 7.556], [2.124, 1.526, 0.505], [0.932, 0.565, 2.569], [7.68, 8.159, 9.234], [9.659, 0.548, 6.696], [6.074, 4.097, 7.167], [1.069, 3.44, 1.582], [9.904, 2.604, 2.983], [6.216, 0.493, 7.043], [2.081, 3.361, 9.594], [5.653, 7.27, 7.898], [2.833, 5.493, 7.786], [1.112, 7.151, 5.687], [1.329, 10.073, 5.978], [4.006, 2.668, 1.915], [1.694, 10.079, 9.735], [5.397, 2.277, 4.87], [3.064, 6.792, 3.982], [10.193, 8.977, 8.281], [10.562, 1.368, 9.942], [2.046, 9.158, 3.238], [6.751, 7.187, 5.351], [4.786, 0.376, 3.112], [5.222, 9.446, 9.497], [6.953, 10.195, 3.945], [3.217, 3.141, 6.351], [7.999, 9.484, 6.533], [7.694, 4.175, 9.604], [2.622, 1.938, 3.967], [4.255, 7.071, 9.93], [9.889, 10.463, 1.07], [1.692, 8.179, 0.482], [0.705, 4.593, 6.556], [1.182, 4.912, 4.194], [4.54, 4.85, 4.872], [9.064, 4.283, 6.076], [10.122, 3.531, 8.619], [4.249, 7.886, 1.435], [3.683, 10.665, 5.776]]}}, "run_times": ["melt and quench on the learned potential PET-MAD-S 1.6 (with VASP's single points, to correct its pressure), 6 runs (98 to 101 atoms): 4,718 to 7,841 s each on 4 vCPUs (AMD EPYC).", "r²SCAN+rVV10 relaxation in VASP, 6 runs (98 to 101 atoms): 284 to 434 s each on 16 vCPUs (AMD EPYC, Intel Xeon).", "r²SCAN response to a field in VASP, 4 runs (101 atoms): 758 to 2,336 s each on 16 vCPUs (AMD EPYC, Intel Xeon).", "r²SCAN+rVV10 force constants in VASP, 4 runs (101 atoms): 535 to 995 s each on 16 vCPUs (AMD EPYC, Intel Xeon).", "r²SCAN+rVV10 elastic constants in VASP, 6 runs (98 to 101 atoms): 769 to 1,351 s each on 16 vCPUs (AMD EPYC, Intel Xeon).", "HSE06 levels in VASP, 4 runs (101 atoms): 175 to 377 s each on 16 vCPUs (AMD EPYC, Intel Xeon).", "r²SCAN optical spectrum in VASP, 4 runs (101 atoms): 574 to 747 s each on 16 vCPUs (AMD EPYC, Intel Xeon)."]}